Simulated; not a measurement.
{"formula": "K2UO2Br4", "space_group": "C2/m", "property": "relaxed structure and formation energy", "method": {"name": "r²SCAN+rVV10", "program": "dft", "known_error": "On compounds of Pa to Cm in our tests, with or without rVV10, it missed over 50 measured formation enthalpies by 0.07 to 0.08 eV per atom and 147 volumes by 2.2% on average. Its competing phases and elements may have used any of our builds. Put on one zero, their energies agreed within 0.13 meV per atom in nine of ten, but about one magnetic run in fifty ended in another state."}, "notes": ["A learned potential took the relaxation's first steps, and DFT finished it. No distortion of lower symmetry was looked for, except any that an order of spins or orbitals brings, so the crystal may be unstable against one.", "The values with spin–orbit coupling rest on a further run, with no atom moved. All the others leave it out. With Pa to Cm we haven't tested the coupling's effect on the formation energy against measurement, and it can differ much between functionals and between programs.", "The hull is built from a list of measured and predicted phases of these elements, in the same method. Most of those were relaxed by a learned potential and then loosely by DFT, which in a few left the potential's cell as it was.", "In our tests the cohesive energies of Th to Cm missed by up to 1 eV per atom.", "The formation energy is relative to bcc K, α-U, O₂ molecules and solid Br₂.", "Our list of phases has no other structure of this formula, so none was compared.", "Uranium has no stable isotope, so this crystal is radioactive.", "Where empty 5f levels set the gap, that in r²SCAN+rVV10 can be far narrower than a hybrid functional's, and we haven't tested it against measurement.", "With spin–orbit coupling a gap in r²SCAN+rVV10 is usually too narrow, so it needn't be nearer the real one than the gap without."], "structure": {"cell": {"a": 11.574, "b": 7.823, "c": 5.583, "beta": 93.24}, "sites": [["K", "4i", 0.3471, 0, 0.726], ["U", "2a", 0, 0, 0], ["O", "4i", 0.113, 0, 0.2264], ["Br", "8j", 0.1179, 0.2627, 0.7632]], "relaxed_in": "r²SCAN+rVV10", "before_relaxation": {"source": "a calculated one, made by putting other elements into a structure from the Materials Project or the Crystallography Open Database and relaxing it with the learned potential PET-OMat", "space_group": "C2/m", "cell": {"a": 12.04, "b": 8.003, "c": 5.858, "beta": 100.25}, "sites": [["K", "4i", 0.3244, 0, 0.6773], ["U", "2a", 0, 0, 0], ["O", "4i", 0.1166, 0, 0.242], ["Br", "8j", 0.1073, 0.2599, 0.791]]}}, "values": {"formation_energy_eV_per_atom": -2.212, "energy_above_hull_meV_per_atom": 0, "cohesive_energy_eV_per_atom": 4.38, "band_gap_eV": 2.19, "gap_is_direct": true, "least_direct_gap_eV": 2.19, "density_g_per_cm3": 4.39, "volume_Å3_per_atom": 28.04, "magnetic_order": "none", "formation_energy_with_spin_orbit_eV_per_atom": -2.219, "band_gap_with_spin_orbit_eV": 1.92, "least_direct_gap_with_spin_orbit_eV": 1.92, "dimensions_of_bonding": 3, "is_polar": false, "nearest_neighbours_Å": {"U–O": 1.77, "U–Br": 2.83, "K–Br": 3.35}, "neighbours": {"K": "8 Br at 3.35 to 3.64 Å [KBr₈ cube]", "U": "2 O at 1.77 Å (180° apart) and 4 Br at 2.83 Å [UO₂Br₄ octahedron, uneven bonds]", "O": "1 U at 1.77 Å", "Br": "1 U at 2.83 Å and 4 K at 3.35 to 3.64 Å"}, "shortest_distances_of_other_pairs_Å": {"K–O": 3.78}, "lowest_mixture_of_other_formulas": [{"formula": "UO2Br", "space_group": "Cmcm", "share_of_atoms": 0.444, "formation_energy_eV_per_atom": -2.947, "structure_is_from": "the Materials Project"}, {"formula": "KBr", "space_group": "Fm-3m", "share_of_atoms": 0.333, "formation_energy_eV_per_atom": -1.979, "structure_is_from": "the Materials Project"}, {"formula": "KBr3", "space_group": "Pnma", "share_of_atoms": 0.222, "formation_energy_eV_per_atom": -1.036, "structure_is_by_analogy": true}], "energy_above_that_mixture_meV_per_atom": -12}, "notes_on_the_results": {"notes": ["No moments survive from a start with parallel spins.", "The band gap is direct, at a point near k = (0.22, 0, 0.39). The conduction bands are as low at the zone-boundary point k = (0, 0, 0.5), to within 0.01 eV. Here k is in the reciprocal axes of the conventional cell."]}, "run_times": {"relaxation_and_ground_state": ["The learned potential PET-OMat, first guess at the structure, which DFT may not use (9 atoms): 9 s on 4 vCPUs (AMD EPYC).", "r²SCAN+rVV10 single point, 2 runs (9 atoms): 6 s (24 k-points) and 18 s (36 k-points, spin-polarised) on 4 vCPUs.", "r²SCAN+rVV10 single point (9 atoms, 180 k-points): 9 s on 16 vCPUs (Intel Xeon).", "r²SCAN+rVV10 relaxation, 2 runs (9 atoms): 18 s (32 k-points, 2 steps) and 2.0 min (36 k-points, 15 steps) on 4 vCPUs (AMD EPYC).", "r²SCAN+rVV10 single point with band energies (9 atoms, 32 k-points, bands at 85 k-points): 8 s on 16 vCPUs (AMD EPYC).", "r²SCAN+rVV10 single point with band energies (9 atoms, 32 k-points, bands at 30 k-points): 10 s on 4 vCPUs (AMD EPYC).", "r²SCAN+rVV10+SOC single point with band energies, 2 runs (9 atoms, 24 k-points): 8 s (bands at 13 k-points) and 8 s (with a search for the band edges over many further k-points) on 16 vCPUs (AMD EPYC).", "Together these used 21 vCPU-minutes."]}}